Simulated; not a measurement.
{"formula": "Na3NpO4(O2)", "space_group": "P2_1/c", "property": "effective masses", "method": {"name": "r²SCAN without spin–orbit coupling or phonons, as the bare bands' conductivity masses, averaged over each edge's carriers at 300 K", "program": "The DFT code and BoltzTraP2 26.3.1"}, "notes": ["A carrier's mass is the harmonic mean over directions.", "The distance to the next band is the least at one k-point, among the states within 0.1 eV of the edge.", "A density-of-states mass gives the effective density of states at 300 K, and can lie under the conductivity mass where a band isn't parabolic.", "Values are capped at 50 mₑ. A heavier mass is only rough, and the interpolation's noise can make it far too light.", "In reality an actinide's 5f bands are much changed by spin–orbit coupling and by correlation, which are left out, so the figures for any edge that is made of them are only a rough guide.", "Coordinates of k are in the reciprocal axes of the conventional cell.", "The remaining notes are on the crystal's structure and ground state.", "Where empty 5f levels set the gap, that in r²SCAN can be far narrower than a hybrid functional's, and we haven't tested it against measurement.", "With spin–orbit coupling a gap in r²SCAN is usually too narrow, so it needn't be nearer the real one than the gap without."], "caution": "Some of these results are doubtful; see the notes after them.", "values": {"electron_mass_mₑ": "over 50", "electron_masses_by_direction_mₑ": {"at 13° from a": "over 50", "at 13° from the normal to the ab plane": "over 50", "along b": "over 50"}, "electron_density_of_states_mass_mₑ": 40, "effective_density_of_conduction_states_at_300_K_per_cm3": 6.4e+21, "conduction_bottom_at": "Γ", "distance_to_the_next_conduction_band_eV": 0.0, "hole_mass_mₑ": 3.0, "hole_masses_by_direction_mₑ": {"along a": 1.2, "normal to the ab plane": 13, "along b": 14}, "hole_density_of_states_mass_mₑ": 5.2, "effective_density_of_valence_states_at_300_K_per_cm3": 2.9e+20, "valence_top_at": "zone-boundary point k = (0.5, 0, 0)", "distance_to_the_next_valence_band_eV": 0.0}, "structure": {"cell": {"a": 5.318, "b": 6.102, "c": 9.937, "beta": 122.03}, "sites": [["Na", "2a", 0, 0, 0], ["Na", "4e", 0.2456, 0.0512, 0.7676], ["Np", "2d", 0.5, 0, 0.5], ["O", "4e", 0.1015, 0.5929, 0.0205], ["O", "4e", 0.2332, 0.0488, 0.2755], ["O", "4e", 0.4587, 0.2029, 0.0341]], "relaxed_in": "r²SCAN", "starting_structure": "a calculated one from the Alexandria database"}, "ground_state": {"method": "r²SCAN", "program": "dft", "energy_above_hull_meV_per_atom": 81, "magnetic_order": "none"}, "notes_on_the_results": {"notes": ["Electrons, whose edge lies at Γ: 170 mₑ at 13° from a, 490 at 13° from the normal to the ab plane and 720 along b, with a harmonic mean of 320. Their density-of-states mass, with all bands and valleys, is 40.4 mₑ. At the edge's own wavevector, the next band lies 0.03 eV higher. Among the states within 0.1 eV of the edge, that vertical distance falls to zero.", "The gap of these bands, 0.85 eV, is well under HSE06's with spin–orbit coupling, 2.30, so their edges may be other states than the real ones, or have other shapes."], "on_the_method": {"known_error": "We have no test on bands as narrow as its electrons' and holes', whose masses depend strongly on the functional, and whose real carriers often hop as small polarons."}}, "run_times": {"this_property": ["r²SCAN single point with band energies, 5 runs (20 atoms, 90 k-points): from 18 s (bands at 63 k-points) to 56 s (bands at 320 k-points) on 16 vCPUs, summing to 2.8 min.", "BoltzTraP2, band interpolation and Boltzmann transport (20 atoms, 6 bands, 582 irreducible k-points): 9 s on 4 vCPUs (AMD EPYC).", "Together these used 45 vCPU-minutes."]}}